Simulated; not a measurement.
{"formula": "GdCl3", "space_group": "Cmcm", "property": "electric field gradients and quadrupole couplings", "method": {"name": "r²SCAN+rVV10", "program": "dft", "known_error": "In our tests on 74 crystals, none a known magnet or with a U, 83 quadrupole couplings lay typically 10% from the measured ones, but small ones can be far off, and in four salts with nearly degenerate d orbitals Fe's Mössbauer splittings were mostly 1.6 to 3 times too large."}, "notes": ["The gradients are for atoms at rest. Vzz is the tensor's principal value of largest size. A coupling is the size of eQVzz/h, for the isotope's tabulated quadrupole moment Q (Stone, IAEA, INDC(NDS)-0833, 2021). A site's number counts its element's sites in the structure's order.", "Spin–orbit coupling is left out, which can move the gradients at and beside Gd. In our tests it moved some heavy elements' by next to nothing, and Bi's in Bi₂Se₃ by over half.", "The gradient at Gd is less sure than the known error says: in our tests on three metals, Gd's was 0.4 to 1.6 times the measured one.", "The gradients are those of the magnetic state, whose order, uneven filling of the orbitals or slight distortion can give a site a gradient or an asymmetry that the structure's symmetry forbids. Where it makes a site's atoms differ, the largest is given. An NQR line leaves out the hyperfine field of that order, which would split it.", "The remaining notes are on the crystal's structure and ground state.", "The gap of a halide in r²SCAN+rVV10 is typically 25 to 35% too narrow, by our tests.", "r²SCAN+rVV10 can choose the wrong magnetic order, or give one to a crystal that really has none."], "caution": "The crystal's structure or ground state is in some doubt; see the notes after the results.", "values": {"sites": {"Gd": {"Vzz_1e21_V_per_m2": -9.37, "asymmetry": 0.21, "isotope": "155Gd", "quadrupole_coupling_size_MHz": 288, "highest_NQR_line_MHz": 145}, "Cl1": {"Vzz_1e21_V_per_m2": -7.37, "asymmetry": 0.02, "Vzz_axis": "along c", "isotope": "35Cl", "quadrupole_coupling_size_MHz": 14.6, "highest_NQR_line_MHz": 7.28}, "Cl2": {"Vzz_1e21_V_per_m2": -3.97, "asymmetry": 0.4, "Vzz_axis": "at 73° to its shortest bond (to Gd)", "isotope": "35Cl", "quadrupole_coupling_size_MHz": 7.84, "highest_NQR_line_MHz": 4.03}}}, "structure": {"cell": {"a": 3.865, "b": 11.682, "c": 8.512}, "sites": [["Gd", "4c", 0, 0.2434, 0.25], ["Cl", "4c", 0, 0.5829, 0.25], ["Cl", "8f", 0, 0.1465, 0.5655]], "relaxed_in": "r²SCAN+rVV10", "starting_structure": "a calculated one from the Open Quantum Materials Database"}, "ground_state": {"method": "r²SCAN+rVV10", "program": "dft", "energy_above_hull_meV_per_atom": 0, "magnetic_order": "ferromagnetic", "kind_of_order_is_decided_in_this_method": false}, "notes_on_the_results": {"notes": ["By Löwdin's projections, Cl1's p orbital along the axis of Vzz holds 1.89 electrons, and the two across it 1.77 each on average; Cl2's p orbital along the axis of Vzz holds 1.85 electrons, and the two across it 1.78 each on average. These counts move charge from anions to cations, so they compare only between sites with like neighbours, and to about 0.03 electron. In our tests an imbalance of under 0.2 electron followed the gradient poorly.", "The remaining notes are on the crystal's structure and ground state.", "The magnetic order is undecided, since the lowest states are too close to rank with confidence."]}, "run_times": {"this_property": ["r²SCAN+rVV10 single point with electric field gradients (8 atoms, 240 k-points, spin-polarised): 35 s on 16 vCPUs (Intel Xeon).", "r²SCAN+rVV10 single point (8 atoms, 240 k-points, spin-polarised): 33 s on 16 vCPUs (Intel Xeon).", "Together these used 18 vCPU-minutes."]}}